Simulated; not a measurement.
{"formula": "CdMoTeO6", "space_group": "P-42_1m", "property": "point defect", "of": {"defect": "Mo on Te's site"}, "method": {"name": "DD-RSH-CAM supercell at one k-point, with the atoms held where r²SCAN+rVV10 left them after a search in PBEsol, and corrected for its size", "program": "VASP 6.6.1, with our DFT code for the band gap and the permittivities, and pydefect 0.10.1 for the correction"}, "notes": ["Charges from +2 to −2 were calculated, in a supercell of 72 atoms whose images lie 10.5 Å apart. There, at one mean-value k-point, away from Γ, VASP relaxed 28 defect structures with PBEsol, and then, with r²SCAN+rVV10, the best at each charge that the defect held. A relaxation stops, often at its first step in the second functional, once it is predicted to gain under 4 meV more in the first or 8 meV in the second, and that gain is counted. One that runs out of steps may have up to 50 meV left. The size correction (after Kumagai and Oba) uses a static permittivity of 8 to 31 by axis.", "VASP then ran DD-RSH-CAM on five of the defect's structures and on the perfect cell, with the atoms held. Those are the states that were stable in r²SCAN or might become so, with any other spin that lay lowest in PBEsol but that neither of the two could hold, and the hybrid hasn't tested any other charge. The valence-band top is the perfect cell's highest level, moved by r²SCAN's step from its k-point to the true top, and the gap of 5.2 eV is DD-RSH-CAM's by our DFT code. These values leave out spin–orbit coupling, which narrows the ground state's gap by 0.03 eV. DD-RSH-CAM's share of exact exchange falls from 100% at short range to 22% at long range, which is the inverse of the crystal's electronic permittivity, and is half way between at 0.3 Å. Where a band edge is made of d levels whose shell isn't full, DD-RSH-CAM's gap can be far too wide: by 1 to 3 eV in the monoxides from MnO to NiO (Liu et al., 2020, J. Phys.: Condens. Matter 32, 015502). In our tests it is 0.7 eV too wide in TiO₂, whose shell is empty, and in LiCoO₂, whose cobalt has no moment, it is 6.5 eV where HSE06 gives 4.2.", "Each charge's spin was chosen at a k-point that splits degenerate levels, and in PBEsol unless another came close there, so a higher one may be the true one. Only the nearest neighbours are listed, so longer bonds may be left out.", "The remaining notes are on the crystal's structure and ground state.", "In a wide-gap oxide of Ti, V, Nb, Ta, Mo or W, the gap in r²SCAN+rVV10 is typically 0 to 15% below the measured edge of absorption, by our tests."], "caution": "Some of these results are doubtful; see the notes after them.", "values": {"host_band_gap_eV": 5.23, "stable_charges": null, "transition_levels": [{"charges": "+2/+1", "above_valence_band_eV": 2.47, "below_conduction_band_eV": 2.76}, {"charges": "+1/0", "above_valence_band_eV": 3.07, "below_conduction_band_eV": 2.16}, {"charges": "0/-1", "above_valence_band_eV": 3.67, "below_conduction_band_eV": 1.56}, {"charges": "-1/-2", "above_valence_band_eV": null, "below_conduction_band_eV": null}]}, "structure": {"cell": {"a": 5.261, "c": 8.991}, "sites": [["Cd", "2a", 0, 0, 0], ["Mo", "2c", 0, 0.5, 0.3155], ["Te", "2c", 0, 0.5, 0.7383], ["O", "4e", 0.1821, 0.6821, 0.4321], ["O", "4e", 0.2823, 0.7823, 0.7869], ["O", "4e", 0.306, 0.806, 0.1258]], "relaxed_in": "r²SCAN+rVV10", "starting_structure": "a measured one from the Crystallography Open Database"}, "ground_state": {"method": "r²SCAN+rVV10", "program": "our DFT code", "energy_above_hull_meV_per_atom": 9, "magnetic_order": "none"}, "notes_on_the_results": {"notes": ["The study in r²SCAN has these doubts. At a charge of −2, but for the move of the conduction-band bottom to HSE06's, electrons are bound hardly more deeply than in the perfect crystal, if at all, and may lie on the host. So that charge isn't counted. Whether a charge more negative than −1 is stable isn't known, since that turns on an energy that this method can't give. The hybrid ran only on its structures, so a level beside a charge of −2 isn't settled here either.", "As the Fermi level rises through the gap, the defect's charge seems to go from +2 to +1, then 0, then −1, then −2. (+2/+1) lies 2.47 eV above the valence-band top and 2.76 eV below the conduction-band bottom. (+1/0) lies 3.07 eV above the valence-band top and 2.16 eV below the conduction-band bottom. (0/−1) lies 3.67 eV above the valence-band top and 1.56 eV below the conduction-band bottom. (−1/−2) isn't settled, and came out 5.09 eV above the valence-band top and 0.14 eV below the conduction-band bottom.", "Counting from the valence-band top, the study from r²SCAN+rVV10's energies, in HSE06's gap of 4.3 eV, has (+2/+1) at 2.38 eV; (+1/0) at 2.94 eV; (0/−1) at 3.37 eV; (−1/−2) at 4.22 eV. That puts (+2/+1) 1.94 eV, (+1/0) 1.38 eV, (0/−1) 0.96 eV and (−1/−2) 0.10 eV below HSE06's conduction-band bottom. Not all of that study's levels are settled.", "At a charge of +2, it has 5 O at 1.77 to 2.02 Å, where Te had 4 O at 1.89 to 2.15 Å, and lies 0.3 Å off the site, and one O atom has moved 1.3 Å towards the defect's site. At a charge of +1, with one unpaired electron and 87% of the atoms' spin on one Mo, it has 5 O at 1.79 to 2.05 Å, where Te had 4 O at 1.89 to 2.15 Å, and lies 0.3 Å off the site, and one O atom has moved 1.2 Å towards the defect's site. At a charge of 0, with two unpaired electrons and 92% of the atoms' spin on one Mo, it has 5 O at 1.87 to 2.24 Å, where Te had 4 O at 1.89 to 2.15 Å. At a charge of −1, with three unpaired electrons and 91% of the atoms' spin on one Mo, it has 6 O at 2.02 to 2.33 Å, where Te had 4 O at 1.89 to 2.15 Å. At a charge of −2, with four unpaired electrons and 69% of the atoms' spin on one Mo, it has 6 O at 2.02 to 2.25 Å, where Te had 4 O at 1.89 to 2.15 Å.", "At a charge of +2, DD-RSH-CAM leaves a force of 2.0 eV/Å, net of any in the perfect cell, on an atom, so that state might gain up to some tenths of an eV by relaxing.", "Where Mo has a partly filled d or f shell, its levels are less sure, since its structures and spins come from semilocal functionals, and a hybrid too can misplace such a shell. That near the conduction-band bottom, and at so high a charge, (−1/−2) may not lie in the gap at all, given the error of the correction for the cell's size.", "In r²SCAN another spin lay about as low at a charge of −2. The hybrid may not have been run with that spin, so such a charge may be more stable than it seems here."], "on_the_method": {"known_error": "This sort of defect wasn't checked systematically, but donors' levels deeper than 0.1 eV were 0.4 eV from measured ones on average, and anion vacancies' 0.2 eV."}}, "run_times": {"this_property": ["Our DFT code, r²SCAN DFPT permittivity and Born charges with their ground state (18 atoms, 36 k-points, further k-points of its own for the field's response): 14 s on 16 vCPUs (Intel Xeon).", "Our DFT code, RPA@r²SCAN dielectric matrix at one q-point with its ground state (18 atoms, 4 k-points, 1,038 empty bands, 150 eV screening cutoff): 19 s on 16 vCPUs (AMD EPYC).", "Our DFT code, DD-RSH-CAM single point (18 atoms, 32 k-points): 46 s on 16 vCPUs (Intel Xeon).", "Our DFT code, DD-RSH-CAM's screened stand-in single point with band energies (18 atoms, 32 k-points, bands at 3 k-points): 86 s on 16 vCPUs (Intel Xeon).", "Our DFT code, r²SCAN single point, 2 runs (18 atoms): 18 s (36 k-points) and 24 s (150 k-points) on 4 vCPUs (AMD EPYC).", "Our DFT code, r²SCAN single point with band energies, 3 runs (18 atoms, 36 k-points): from 20 s (bands at 29 k-points) to 32 s (bands at 45 k-points) on 4 vCPUs (AMD EPYC), summing to 72 s.", "Our DFT code, HSE06 single point with band energies (18 atoms, 32 k-points, bands at 3 k-points): 69 s on 16 vCPUs (AMD EPYC).", "Our DFT code, r²SCAN single point with band energies (18 atoms, 72 k-points, bands at 4 k-points): 15 s on 4 vCPUs (AMD EPYC).", "Our DFT code, r²SCAN DFPT Γ-point phonons, permittivity and Born charges with their ground state (18 atoms, 36 k-points, further k-points of its own for the field's response): 37 s on 16 vCPUs (AMD EPYC).", "pydefect, finite-size charge corrections, 30 runs: 2 to 3 s each on 4 vCPUs, summing to 67 s.", "Its runs, timed or not, include those on the perfect crystal, and the semilocal search for the defect's structures."]}}